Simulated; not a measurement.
{"formula": "KZnF3", "space_group": "Pm-3m", "property": "the elastic constants, and the bulk, shear and Young's moduli", "method": {"name": "small strains, starting from the crystal as relaxed in RPBE", "program": "our DFT code", "run_in": "RPBE", "as_run": ["Our DFT code strained the relaxed crystal, in RPBE."], "in_general": "The cell is strained slightly along each independent direction, its atoms are relaxed, and the elastic constants are read from the stresses, in the ground state's own method and magnetic order. The moduli are Hill's means for a dense polycrystal at 0 K. They say how a perfect crystal gives at first, and nothing of when it yields or breaks. Our DFT code, VASP or ABINIT gives the forces and stresses, and our own scripts fit the constants to them. Outside our DFT code they also relax the atoms, and they correct VASP's stress for its cutoff."}, "notes": ["Our DFT code strained the relaxed crystal, in RPBE."], "values": {"bulk_modulus_in_GPa": 59, "shear_modulus_in_GPa": 29, "Young's_modulus_in_GPa": 75}, "structure": {"cell": {"a": 4.209}, "sites": [["K", "1a", 0, 0, 0], ["Zn", "1b", 0.5, 0.5, 0.5], ["F", "3c", 0, 0.5, 0.5]], "relaxed_in": "RPBE", "starting_structure": "a measured one from the Crystallography Open Database"}, "notes_on_the_results": {"notes": ["Elastic constants in GPa (atoms relaxed under strains of about 1%): C₁₁ = 94.6, C₁₂ = 41.1, C₄₄ = 30.8.", "A polycrystal, by Hill's mean: bulk modulus 58.9 GPa, shear modulus 29.1 GPa, Young's modulus 75.0 GPa, Poisson's ratio 0.29."]}, "run_times": {"this_calculation": ["Our DFT code, RPBE relaxation in a fixed cell for the elastic constants, 2 runs (5 atoms, 256 k-points, 1 step): 2 to 4 s each on 4 vCPUs."]}}